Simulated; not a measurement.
{"formula": "Sm2NiMnO6", "space_group": "P2_1/c", "property": "Bader charges", "method": {"name": "r²SCAN+U (U = 2.4 eV on Ni and 1.7 eV on Mn), with Bader's analysis of the density", "program": "our DFT code", "known_error": "In our tests on ten compounds of lanthanides with 4f in the core, our DFT code's charge on the lanthanide was 0.03 to 0.08 e higher than VASP's, and no other element's differed by more."}, "notes": ["A Bader charge is not an oxidation state: in a salt it's usually smaller, and in an alloy it also counts how the atoms share the space.", "Our own script averages the atoms' charges, and gives any maximum of the density on a bond between two like atoms of a non-metal or metalloid to those atoms.", "The remaining notes are on the crystal's structure and ground state.", "Sm is calculated as trivalent, with its 4f electrons held in the core, so their moment and levels are left out. Its PAW file is pslibrary's, regenerated with an added f projector that was set by agreement with VASP.", "Sm's empty 4f level may really lie below the conduction band, and narrow the gap.", "In our tests on oxides, the gap in r²SCAN with a U missed measured ones by 0.5 eV on average, and was about as often too wide as too narrow.", "r²SCAN+U can choose the wrong magnetic order, or give one to a crystal that really has none."], "values": {"mean_charges_e": {"Sm": 2.21, "Ni": 1.34, "Mn": 1.97, "O": -1.29}, "mean_basin_volumes_Å3": {"Sm": 14.5, "Ni": 8.2, "Mn": 6.5, "O": 11.4}}, "structure": {"cell": {"a": 5.33, "b": 5.533, "c": 9.277, "beta": 124.92}, "sites": [["Sm", "4e", 0.2351, 0.0594, 0.7494], ["Ni", "2a", 0, 0, 0], ["Mn", "2d", 0.5, 0, 0.5], ["O", "4e", 0.1666, 0.1953, 0.4547], ["O", "4e", 0.259, 0.7141, 0.4519], ["O", "4e", 0.3474, 0.0236, 0.2584]], "relaxed_in": "r²SCAN+U (U = 2.4 eV on Ni and 1.7 eV on Mn)", "starting_structure": "a calculated one from the Materials Project"}, "ground_state": {"method": "r²SCAN+U", "program": "our DFT code", "energy_above_hull_meV_per_atom": 0, "magnetic_order_without_4f_moments": "ferromagnetic"}, "run_times": {"this_property": ["Our DFT code, r²SCAN+U single point with Bader charges (20 atoms, 200 k-points, spin-polarised): 53 s on 16 vCPUs (AMD EPYC)."]}}